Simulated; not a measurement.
{"property": "capture of carriers at a defect's level", "host": "α-Al₂O₃", "formula": "Al2O3", "space_group": "R-3c", "defect": "an interstitial Ni", "symbol": "Ni_i", "level": "(+1/0)", "series": ["Capture at the levels of Ni_i in α-Al₂O₃", "Capture at the (+1/0) level of Ni_i in α-Al₂O₃, alone and with a neighbouring defect", "Capture at the (+1/0) level of interstitials in α-Al₂O₃", "Capture at the (+1/0) level of interstitial Ni, in several hosts"], "method": "Every value is calculated by DFT, and not measured, in our plane-wave PAW DFT code. Each is under its method's name: the screened hybrid HSE06; DD-r²SCAN, which is r²SCAN with a share of 1/ε∞ = 0.322 of unscreened exact exchange; the middle-range hybrid HISS; or plain r²SCAN, whose gap is too narrow. The cell has 190 sites, on r²SCAN's lattice, with one mean-value k-point and smooth cutoffs centred on 510 eV (HSE06 and HISS) and 540 eV (DD-r²SCAN and r²SCAN). Each charge's start came from a search of many sites, shapes and spins in r²SCAN and HSE06. HSE06 relaxed those starts. To find two states that a downhill path joins, one charge's structure is then given the other charge and relaxed. Each method relaxed both states at those spins, and followed each along the line through the minima, with closed shells kept unpolarised. Lower electronic states were searched for at both minima's structures, and not at the other points. The points take a looser SCF tolerance than the default, which moved a test's energy by under 0.2 meV. Where the carrier leaves its orbital on the defect, the difference of the two curves is extended as a straight line. Levels have Kumagai and Oba's correction (Phys. Rev. B 89, 195205), and count from that method's own band edges. The ions beyond the cell are added, as a second vibration that a point charge displaces, to the relaxation energies, Huang–Rhys factors, light, barriers and cross-sections. Cross-sections follow Alkauskas, Yan and Van de Walle (Phys. Rev. B 90, 075202), on each method's anharmonic curves. All take HSE06's electron–phonon coupling with the bands within 26 meV of the edge, uncorrected for the cell's charge, and a point charge's Sommerfeld factor at HSE06's harmonic mean mass. That analysis is by our own code. There is no spin–orbit coupling, dispersion term, vibrational entropy or narrowing of the gap by vibrations.", "lab_check": {"result": "This kind missed most of the marks that were set before it was compared with measurements. Only its levels passed. The figures are HSE06's, mostly for Si, Ge and GaN, and no gate oxide or silicon nitride was checked.", "levels": "Passed in HSE06 and DD-r²SCAN, and missed in the other two. 55 of 57 were found, and missed by 0.13 eV on average (10% of the gap), and by up to 0.67. DD-r²SCAN's missed by 0.13, HISS's by 0.18 and r²SCAN's by 0.28. Differences within a host missed by 0.14 eV, which is 90% of their mean size, though those over 0.2 eV had the right sign in 93% of pairs. The only three in oxides (Ga₂O₃ and ZnO) were all about 0.4 eV too shallow (34 to 71% of their depth). HSE06's gaps of GaN and AlN are 8% too narrow, and the other hybrids' 5 to 16% too wide. Oxides' gaps may be further off.", "relaxation_energies": "Missed. 20 were too large by 0.17 eV on average (53% of the measured mean), as an offset and not a factor, and the other hybrids' were larger still. In GaN about 0.07 eV of that comes from how the measured ones are defined. Changes within a host were good to 28%, and those over 0.1 eV had the right sign in 96% of pairs. Ten phonon energies were 37% too low, largely as they leave out the ions beyond the cell.", "light": "Missed. All 16 energies were too low, by 0.45 eV on average (17%; DD-r²SCAN's missed by 12% and HISS's by 11%) and by up to 1.3 in ZnO, though changes over 0.2 eV within a host all had the right sign. Ten widths in GaN were within 11% on average, but their order was unreliable.", "cross_sections": "Missed badly. 30 of 44 got a value. The 16 that release under three times their relaxation energy were off by a median factor of 10, and by up to 10⁵. The other 14 were off by a median factor of about 6,000, and by up to 10¹⁰ or more, nearly all too low, as were all 7 at attractive centres.", "barriers": "Missed. The cross-sections' own had a value for only 11, which missed by 0.02 eV on average, or as much as their size. Of the 16 classical barriers on the curves, 8 were under 0.1 eV, and the rest were 0.12 to 2.3 eV. So a high barrier or a small cross-section here doesn't show that the real capture is slow."}, "known_error": "A random sample, of 69 levels of 25 defects, was repeated in HSE06 in a cell about twice as large, at one k-point. In gaps over 2 eV the levels moved by 0.3% of the gap on average, the relaxation energies by 1.5% of their mean and the barriers by 5% of theirs. In narrower gaps those were 1.3%, 7% and 27%, the last mostly in a few cases. Cross-sections typically moved under twofold, but at worst by over 10⁵ (in Ge). By the later, fuller set of those repeats, about one in nine distances between the minima, and one in seven Huang–Rhys factors, moved by 10% or more. Searching 26 crossings in all coordinates changed their barriers by about 20% of their mean, and lowered 5 by over 0.1 eV. In a small cell, VASP's HSE06 repeated 172 sums of the two relaxation energies to 0.3% of their mean in the wider gaps, and to 0.5% in the narrower. In one more it ended in another electronic state, and was 55% higher. A barrier that rests on an extended curve is rough. Searching 47 defects again, with three times the random moves, found a state that was over 0.1 eV lower at 5 of their 154 stable charges (3%), all in oxides.", "definitions": "Q is the mass-weighted distance along the straight line from the higher charge's minimum (x = 0) to the lower's (x = 1). A charge's relaxation energy is its energy at the other's structure above its own minimum. Its phonon energy is from the cell's curvature along Q about that minimum, and its Huang–Rhys factor counts the phonons in its relaxation. A barrier on the curves is the least classical energy at which the two states meet, with the carrier at its band's edge. Tunnelling or a crossing off the line can make a real activation energy far lower, and a repulsive centre's field adds to it. Marcus's is (released − λ)²/4λ, for the mean relaxation energy λ, where the two are within twofold. A capture is inverted if it releases more than the final charge's relaxation energy. Light's energies are vertical ones, between the level and that band's edge. They're given where they lie in the gap and both charges keep the carrier on the defect, and don't show that it glows. A width is at half height, for a Gaussian. It takes one vibration along the line for all those in the cell, and so is narrower than they would give wherever soft and stiff ones both take part. A cross-section is for direct capture by many phonons alone, into one final structure, and is the coefficient over √(3kT/m), with the density-of-states mass. It leaves out capture through excited or hydrogen-like states, other vibrations, Auger capture and light, so a real one can be far larger. The carrier is taken to be in its band, though many oxides trap holes by themselves. A host's atom between the sites, with an empty site beside it, has sometimes just swung aside by about 1 Å, with its bonds whole. A small v is a vacancy.", "notes_with_values_in_HSE06_unless_they_name_another_method": ["Some of these results are doubtful; see the notes after them."], "band_gap_eV": {"HSE06": 8.11, "DD-r²SCAN": 10.15, "HISS": 9.45, "r²SCAN": 7.15}, "level_above_valence_band_eV": {"HSE06": 6.22, "DD-r²SCAN": 7.91, "HISS": 7.13, "r²SCAN": 5.0}, "distance_between_the_minima_u½Å": {"HSE06": 6.51, "DD-r²SCAN": 6.7, "HISS": 6.46, "r²SCAN": 6.67}, "longest_move_of_an_atom_Å": {"HSE06": 0.78, "DD-r²SCAN": 0.8, "HISS": 0.77, "r²SCAN": 0.79}, "part_of_each_relaxation_energy_from_ions_beyond_the_cell_eV": 0.39, "states": [{"charge": 1, "net_spin_μB": 1, "structure_in_HSE06": "One Ni lies between the sites, with 6 O at 2.01 to 2.13 Å and 2 Al at 2.18 Å.", "relaxation_energy_eV": {"HSE06": 2.32, "DD-r²SCAN": 2.52, "HISS": 2.43, "r²SCAN": 2.22}, "phonon_energy_meV": {"HSE06": 26, "DD-r²SCAN": 30, "HISS": 27, "r²SCAN": 25}, "Huang_Rhys_factor": {"HSE06": 77.0, "DD-r²SCAN": 75.0, "HISS": 80.0, "r²SCAN": 75.0}}, {"charge": 0, "net_spin_μB": 0, "structure_in_HSE06": "One Ni lies between the sites, with 4 O at 1.83 to 2.23 Å and 3 Al at 2.15 to 2.27 Å.", "relaxation_energy_eV": {"HSE06": 2.04, "DD-r²SCAN": 2.04, "HISS": 2.12, "r²SCAN": 2.11}, "phonon_energy_meV": {"HSE06": 29, "DD-r²SCAN": 30, "HISS": 30, "r²SCAN": 30}, "Huang_Rhys_factor": {"HSE06": 60.0, "DD-r²SCAN": 58.0, "HISS": 62.0, "r²SCAN": 61.0}}], "electron_capture": {"reaction": "Ni_i(+1) + e⁻ → Ni_i(0)", "centre": "attractive", "energy_released_eV": {"HSE06": 1.9, "DD-r²SCAN": 2.24, "HISS": 2.31, "r²SCAN": 2.15}, "barrier_rests_on_an_extended_curve_in": "DD-r²SCAN", "barrier_on_the_curves_eV": {"HSE06": 0.01, "DD-r²SCAN": 0.01, "HISS": 0.02, "r²SCAN": 0.0}, "Marcus's_barrier_eV": {"HSE06": 0.01, "DD-r²SCAN": 0.0, "HISS": 0.0, "r²SCAN": 0.0}, "emitted_light_eV": {"DD-r²SCAN": 0.2, "HISS": 0.2}, "absorbed_light_that_frees_the_carrier_eV": {"HSE06": 4.22, "DD-r²SCAN": 4.76, "HISS": 4.74, "r²SCAN": 4.37}, "doubts_on_the_cross_section": "A value over 1.1e-13 cm² passes what s-wave scattering allows at 300 K, so it only shows that the capture is very fast.", "direct_multiphonon_cross_section_at_300_K_cm²": {"HSE06": 5.1e-12, "DD-r²SCAN": 3.7e-12, "HISS": 3.2e-12, "r²SCAN": 5.1e-12}, "its_range_among_the_hybrids_in_decades": 0.2, "in_HSE06": {"coupling_eV_per_u½Å": 0.096, "coupling_taken_at": "Ni_i(0)", "Sommerfeld_factor_at_300_K": 10.0, "coefficient_at_300_K_cm³_per_s": 9.5e-05, "cross_section_cm²": {"150 K": 1.1e-11, "450 K": 3.1e-12}, "its_activation_energy_near_300_K_eV": -0.03}}, "hole_capture": {"reaction": "Ni_i(0) + h⁺ → Ni_i(+1)", "centre": "neutral", "energy_released_eV": {"HSE06": 6.22, "DD-r²SCAN": 7.91, "HISS": 7.13, "r²SCAN": 5.0}, "barrier_on_the_curves_eV": {"HSE06": "over 2.5", "DD-r²SCAN": "over 2.5", "HISS": "over 2.5", "r²SCAN": "over 2.5"}, "Marcus's_barrier_eV": {"HSE06": 1.87, "DD-r²SCAN": "over 2.5", "HISS": "over 2.5", "r²SCAN": 0.93}, "emitted_light_eV": {"HSE06": 3.9, "DD-r²SCAN": 5.39, "HISS": 4.71, "r²SCAN": 2.78}, "its_width_at_0_K_eV": {"HSE06": 0.58, "DD-r²SCAN": 0.58, "HISS": 0.59, "r²SCAN": 0.57}, "absorbed_light_that_frees_the_carrier_eV": {"DD-r²SCAN": 9.95, "HISS": 9.25, "r²SCAN": 7.11}, "direct_multiphonon_cross_section_at_300_K_cm²": {"HSE06": "under 1e-24", "DD-r²SCAN": "under 1e-24", "HISS": "under 1e-24", "r²SCAN": "under 1e-24"}, "in_HSE06": {"coupling_eV_per_u½Å": 0.013, "coupling_taken_at": "Ni_i(+1)", "Sommerfeld_factor_at_300_K": 1.0}}, "agreement_between_methods": {"the_level_lies": {"in the gap's upper half": "HSE06, DD-r²SCAN, HISS and r²SCAN"}, "the_lower_barrier_on_the_curves_is": {"the electron's": "HSE06, DD-r²SCAN, HISS and r²SCAN"}, "the_electron's_capture_is": {"not inverted": "HSE06", "inverted": "DD-r²SCAN, HISS and r²SCAN"}, "the_hole's_capture_is": {"inverted": "HSE06, DD-r²SCAN, HISS and r²SCAN"}, "range_of_λ_among_the_hybrids_as_percent_of_its_mean": 5}, "atoms_in_HSE06": {"orbital_that_takes_the_carrier": "By Löwdin's projections at x = 0.43 and one k-point, which can make like atoms differ, it has 86% on Ni1 (mostly d), and 0% on the half of the atoms that is furthest from the defect.", "bonds_and_near_distances_that_change_most_Å_from_+1_to_0": ["Al3–Ni1 2.816 → 2.149", "O3–Ni1 2.012 → 2.611", "O5–Ni1 2.133 → 2.674", "Al3–O6 2.043 → 2.529", "O6–Ni1 2.133 → 1.834", "O1–Ni1 2.012 → 2.228"], "columns": "atom | place at x = 0, in Å from the defect's middle | move to x = 1, in Å | moments at x = 0 and 1, in μB | Bader charges likewise", "nearest_atoms": ["Ni1 | 0.00 0.00 0.00 | 0.00 0.78 -0.06 | 0.89 0.00 | 0.55 -0.15", "O1 | 1.67 -0.09 -1.11 | 0.05 -0.07 0.00 | 0.03 0.00 | -1.67 -1.70", "O2 | -1.67 0.09 1.11 | -0.05 -0.03 0.04 | 0.03 0.00 | -1.67 -1.70", "O3 | -0.91 -1.41 -1.11 | -0.03 -0.01 -0.01 | 0.03 0.00 | -1.67 -1.72", "O4 | 0.91 1.41 1.11 | 0.10 0.04 0.19 | 0.03 0.00 | -1.67 -1.64", "O5 | 0.81 -1.57 1.19 | -0.07 0.06 -0.09 | -0.01 0.00 | -1.69 -1.72", "O6 | -0.81 1.57 -1.19 | -0.20 -0.15 -0.26 | -0.01 0.00 | -1.69 -1.60", "Al1 | -0.02 0.03 -2.18 | -0.01 -0.12 0.07 | 0.00 0.00 | 2.57 2.57", "Al2 | 0.01 -0.03 2.18 | -0.02 -0.02 -0.12 | 0.00 0.00 | 2.57 2.57", "Al3 | -0.01 2.81 0.22 | 0.01 0.08 0.12 | 0.00 0.00 | 2.59 2.54"]}, "curves_in_HSE06": {"columns": "x | Q in u½Å | the cell's energy in eV above its own minimum, of Ni_i(+1) | of Ni_i(0). Brackets mark a point that the curve leaves out, as one charge's electrons are changing their state there or before it, and a dash one that wasn't obtained.", "points": ["-0.70 | -4.58 | 2.616 | 3.764", "-0.54 | -3.53 | 1.429 | 2.850", "-0.38 | -2.49 | 0.642 | 2.285", "-0.22 | -1.41 | 0.182 | 1.954", "0.00 | 0.00 | 0.000 | 1.649", "0.14 | 0.93 | 0.063 | 1.396", "0.29 | 1.86 | 0.235 | 1.104", "0.43 | 2.79 | 0.490 | 0.805", "0.57 | 3.72 | 0.800 | 0.523", "0.71 | 4.65 | 1.137 | 0.271", "0.86 | 5.58 | 1.500 | 0.079", "1.00 | 6.51 | 1.923 | 0.000", "1.20 | 7.80 | 2.714 | 0.202", "1.33 | 8.68 | 3.462 | 0.627", "1.48 | 9.65 | 4.543 | 1.425", "1.63 | 10.61 | 5.967 | 2.627"]}, "host_crystal": {"primitive_cell_Å": ["-4.7596 0.0000 0.0000", "2.3798 -4.1219 0.0000", "-2.3798 1.3740 4.3321"], "supercell_matrix": [[-2, -3, -1], [0, 2, -1], [3, 0, -1]], "nearest_image_Å": 12.7, "means_over_directions_in_r²SCAN": {"optical_permittivity": 3.1, "static_permittivity": 10.1, "mean_longitudinal_optical_phonon_meV": 108}, "masses_of_one_band_and_valley_in_HSE06": {"electron": {"density_of_states": 0.38, "harmonic_mean": 0.38}, "hole": {"density_of_states": 2.1, "harmonic_mean": 0.9}}}, "notes_on_the_results": {"notes_with_values_in_HSE06_unless_they_name_another_method": ["In HSE06, DD-r²SCAN, HISS and r²SCAN an atom moves by over 0.6 Å, so one straight vibration describes the change only roughly.", "In DD-r²SCAN the carrier changes its orbital on the defect between the minima. The curves keep to one orbital, so barriers beyond that change are less sure.", "In r²SCAN the bound on the hole's barrier holds only on this straight line. Two parabolas with the mean relaxation energy would cross at under half that height, so a bent path may be far lower."]}, "run_times": ["HSE06 relaxation and search for lower electronic states in our DFT code, 3 runs (191 atoms): 20 to 43 s each on one H100.", "HSE06 in our DFT code: both charges' relaxations, the points of both curves, and the searches for lower electronic states (191 atoms): 196 s on one H100.", "HSE06 relaxation of the perfect supercell, and band edges in the primitive cell, in our DFT code (190 atoms): 22 s on one H200.", "HSE06 electron–phonon couplings with the band edges in our DFT code (191 atoms): 110 s on one H100.", "DD-r²SCAN in our DFT code: both charges' relaxations, the points of both curves, and the searches for lower electronic states (191 atoms): 316 s on one H100.", "DD-r²SCAN relaxation of the perfect supercell, and band edges in the primitive cell, in our DFT code (190 atoms): 14 s on one H200.", "HISS in our DFT code: both charges' relaxations, the points of both curves, and the searches for lower electronic states (191 atoms): 266 s on one H100.", "HISS relaxation of the perfect supercell, and band edges in the primitive cell, in our DFT code (190 atoms): 28 s on one H200.", "r²SCAN in our DFT code: both charges' relaxations, the points of both curves, and the searches for lower electronic states (191 atoms): 846 s on 32 vCPUs (AMD EPYC 9755).", "r²SCAN relaxation of the perfect supercell, and band edges in the primitive cell, in our DFT code (190 atoms): 12 s on 32 vCPUs (AMD EPYC)."]}